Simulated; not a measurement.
{"material": "amorphous SiO₂/largely crystalline HfO₂ with an oxide layer of 50% Ge and 50% Nb", "family": "dipole layers between amorphous silica and largely crystalline hafnia", "design": {"dopant": "Nb", "codopant": "Ge", "share": 50}, "added_cations_1e14_per_cm2": {"Ge": 3.63, "Nb": 3.63}, "method": "Learned potentials made this structure. NEP89 quenched the two films, and PET-MAD relaxed them, and then, with every mass set to 25 u, melted the middle of the stack at 5000 K, held it at 3200 K for 4.5 ps, cooled it to 1400 K in 9 ps and then to 100 K, and relaxed it. r²SCAN at 500 eV (PAW, Γ point, dipole correction) then relaxed it for up to 12 steps, towards 0.12 eV/Å. Atoms tagged 0 stayed where the potentials put them, and those tagged 2 moved as one body. The undoped stacks' and crystalline oxides' values were calculated beforehand in the DFT code, with the same PAW files. A threshold shift is the vacuum step of a blank, which is the same stack with a layer of HfO₂, less this stack's.", "check_against_measurements": "This method missed its check: for six elements, differences between mean shifts were 0.32 V off, where 0.25 was allowed and predicting no change gives 0.44. That supports a large change's direction, and not its size. The other quantities are unchecked. No measured shift was compared for Ge. No measured shift was compared for Nb.", "limits": "There is no silicon channel, gate metal or fixed charge, and the layer was put at the interface by hand. The potentials have no explicit long-range electrostatics. PET-MAD's energies favour large dipoles more than r²SCAN's do, so it probably exaggerates differences between layers. The slab's free faces can set its gap. The melt's height is fixed by an assumed volume for each oxide, which the added thickness mostly repeats.", "note": "This is one small glass. Its step scatters from glass to glass by 0.6 to 1.2 V, depending on the layer, so only the mean of many is a prediction. A state's shares are as the DFT code divides it among the atoms, and another division would give other shares.", "zero_of_the_shifts": "The blank only adds HfO₂ to HfO₂, which should shift nothing, yet its vacuum step lies 0.26 ± 0.05 V from that of the stack with no layer, for an unknown cause. So the zero of these shifts is unsure by about that much, and those from the blank were mostly more negative than the measured ones. This layer's mean shift is negative from the blank and positive from the stack with no layer, so the calculation doesn't show which way it moves a threshold.", "threshold_shift_of_all_cells_V": {"mean": -0.135, "standard_error": 0.064, "cells": 125, "mean_from_the_stack_with_no_layer": 0.124}, "r2SCAN": {"vacuum_step_hafnia_less_silica_eV": -1.221, "slab_gap_eV": 3.208, "highest_filled_state_shares": {"O": 0.95, "Si": 0.0, "Hf": 0.04, "Nb": 0.0, "Ge": 0.0}, "lowest_empty_state_shares": {"O": 0.34, "Si": 0.0, "Hf": 0.03, "Nb": 0.62, "Ge": 0.01}, "threshold_shift_V": -0.387, "largest_force_left_eV_per_angstrom": 0.066, "dopants": {"Ge": {"effective_coordination_number": 3.96, "oxygen_bond_angstrom": 1.747, "share_of_its_oxygens_on_Si": 0.44, "share_of_its_oxygens_on_Hf": 0.44}, "Nb": {"effective_coordination_number": 5.23, "oxygen_bond_angstrom": 1.945, "share_of_its_oxygens_on_Si": 0.17, "share_of_its_oxygens_on_Hf": 0.67}}, "Si_O_Si_bridges": 42, "oxygens_on_one_Si": 13, "O_O_bonds": 0}, "structure_from_the_learned_potentials": {"cell_angstrom": [10.5, 10.5, 29.0], "elements": "O O O Si O Si O Si O O O Si Si O Si O Si O O Si O O O Si Si O O O Si Si O Si O Si O Si O Si O Si O O Si O Si O O O O Si O O O O O O O O O O Si O Si O Si O O O O O Si O Hf Hf O Hf O O O O O O Hf O Hf Hf O Hf O Hf O O O O O Hf Hf Hf O O Hf O Hf O O O O Hf Hf O O O Hf O O O Hf O O Hf O O O Hf O O O O O O Hf O Hf O O O Hf O O Hf O O Hf O O O O O Nb O O O O O O O O Ge O Ge O Ge Nb Nb O Ge O O O Nb", "tags": "11101001101000111110100100000011100101010110010010110101001111001000111022211212212212111122111211121212112121212212112221222121211121221212122111111111111111111111111111", "positions_angstrom": [[2.563, 5.753, 9.712], [3.538, 1.563, 11.711], [4.822, 0.368, 9.68], [3.048, 6.274, 8.257], [5.741, 5.623, 9.561], [3.704, 4.766, 5.792], [3.866, 1.414, 7.302], [3.65, 0.252, 10.763], [3.976, 9.544, 11.769], [5.513, 8.206, 5.177], [7.627, 6.475, 11.158], [8.765, 9.824, 6.11], [5.03, 0.634, 8.119], [2.208, 0.648, 5.353], [3.591, 8.244, 12.621], [8.01, 1.57, 12.439], [5.601, 7.087, 8.809], [8.378, 8.892, 10.296], [8.31, 1.406, 9.69], [8.962, 6.721, 6.301], [3.761, 6.936, 11.687], [8.94, 5.704, 7.581], [10.147, 10.12, 5.266], [2.814, 5.687, 11.302], [7.987, 1.631, 8.097], [7.657, 6.452, 5.33], [0.04, 3.918, 8.738], [5.44, 9.821, 7.228], [5.764, 9.775, 5.621], [8.961, 4.293, 8.377], [5.035, 6.685, 16.408], [7.229, 8.033, 10.994], [0.446, 1.326, 8.894], [3.611, 1.467, 5.702], [2.461, 5.691, 5.189], [7.019, 3.127, 16.223], [8.666, 0.412, 7.3], [8.986, 1.44, 11.144], [1.766, 6.825, 7.436], [1.08, 10.329, 8.891], [6.324, 6.992, 7.375], [8.055, 4.359, 9.686], [2.642, 2.91, 11.77], [6.371, 1.542, 8.169], [6.106, 6.777, 5.769], [9.884, 0.132, 11.509], [8.414, 3.063, 7.447], [5.112, 5.533, 5.366], [2.39, 10.464, 9.812], [1.471, 6.856, 5.827], [6.063, 8.172, 9.89], [0.304, 9.109, 9.602], [4.819, 0.511, 5.025], [3.491, 4.3, 11.799], [8.879, 8.308, 6.706], [6.552, 4.178, 11.787], [3.632, 4.993, 7.412], [3.628, 3.132, 5.38], [1.408, 5.83, 12.152], [10.045, 2.661, 11.039], [9.844, 9.15, 10.873], [6.933, 8.644, 12.437], [1.202, 9.896, 5.772], [1.726, 8.403, 5.292], [6.946, 5.137, 10.55], [1.096, 9.805, 7.376], [4.09, 7.516, 8.456], [7.354, 10.024, 5.293], [6.83, 5.815, 18.265], [1.975, 2.984, 10.285], [0.511, 2.729, 9.72], [10.402, 6.494, 5.559], [4.168, 9.48, 23.541], [9.425, 9.475, 23.553], [5.314, 0.727, 23.975], [3.2, 9.476, 19.871], [2.262, 2.039, 18.081], [0.388, 2.475, 22.156], [1.6, 2.899, 13.002], [5.64, 5.979, 22.156], [5.311, 4.23, 23.97], [0.902, 6.31, 18.212], [4.164, 5.977, 23.54], [8.171, 2.476, 21.97], [5.958, 0.898, 18.154], [1.506, 0.727, 22.438], [2.053, 9.694, 18.198], [0.068, 3.445, 14.125], [4.592, 1.202, 16.802], [5.598, 4.198, 18.629], [0.391, 9.477, 22.158], [8.166, 5.979, 21.969], [9.868, 10.028, 19.626], [6.828, 2.961, 14.398], [9.799, 2.36, 18.113], [1.5, 7.726, 22.434], [0.369, 8.6, 18.775], [2.906, 2.597, 19.774], [4.889, 10.04, 19.158], [2.874, 0.732, 23.913], [8.015, 9.373, 19.823], [0.068, 7.722, 23.968], [2.282, 5.937, 19.653], [5.31, 7.728, 23.971], [6.751, 5.748, 14.14], [9.175, 7.603, 19.259], [8.129, 0.728, 23.931], [2.738, 0.618, 16.817], [4.165, 2.477, 23.542], [2.251, 0.711, 20.373], [2.913, 5.974, 21.951], [9.411, 2.059, 15.011], [1.502, 4.225, 22.435], [2.919, 9.488, 21.953], [7.409, 9.471, 17.782], [5.646, 9.48, 22.161], [8.063, 6.028, 19.834], [1.234, 1.469, 15.769], [2.871, 4.228, 23.909], [9.422, 2.473, 23.552], [0.386, 5.974, 22.152], [6.828, 4.196, 20.314], [8.125, 7.728, 23.926], [6.756, 4.228, 22.452], [0.067, 4.224, 23.97], [9.578, 0.008, 16.931], [2.918, 2.475, 21.952], [7.131, 2.781, 18.115], [2.871, 7.729, 23.903], [4.863, 2.333, 19.267], [6.949, 5.995, 16.122], [8.793, 6.866, 16.503], [9.42, 5.973, 23.552], [7.277, 0.802, 20.028], [8.124, 4.226, 23.926], [8.174, 9.485, 21.97], [8.525, 2.745, 19.629], [0.072, 0.724, 23.973], [10.478, 6.857, 14.43], [6.76, 0.728, 22.455], [9.326, 4.497, 19.77], [5.645, 2.478, 22.162], [6.755, 7.728, 22.453], [6.912, 7.741, 20.41], [1.619, 7.878, 20.311], [5.686, 4.051, 16.561], [7.144, 1.454, 16.181], [0.465, 4.532, 15.729], [7.585, 1.024, 14.24], [10.114, 8.009, 11.957], [8.57, 9.974, 14.676], [3.724, 4.702, 19.032], [3.64, 9.322, 16.127], [9.086, 4.285, 13.2], [6.998, 8.134, 15.377], [0.039, 8.365, 16.775], [8.139, 4.286, 16.13], [6.162, 8.752, 13.98], [4.59, 8.059, 13.873], [0.777, 7.254, 12.971], [1.631, 4.16, 20.342], [10.184, 1.591, 16.61], [3.579, 7.647, 16.815], [8.639, 8.963, 16.362], [2.148, 6.779, 15.968], [7.339, 4.345, 13.353], [2.088, 8.386, 13.2], [3.528, 7.49, 18.741], [6.028, 0.021, 14.07], [0.288, 6.321, 16.288]]}, "structure_after_r2SCAN": {"cell_angstrom": [10.5, 10.5, 29.0], "elements": "O O O Si O Si O Si O O O Si Si O Si O Si O O Si O O O Si Si O O O Si Si O Si O Si O Si O Si O Si O O Si O Si O O O O Si O O O O O O O O O O Si O Si O Si O O O O O Si O Hf Hf O Hf O O O O O O Hf O Hf Hf O Hf O Hf O O O O O Hf Hf Hf O O Hf O Hf O O O O Hf Hf O O O Hf O O O Hf O O Hf O O O Hf O O O O O O Hf O Hf O O O Hf O O Hf O O Hf O O O O O Nb O O O O O O O O Ge O Ge O Ge Nb Nb O Ge O O O Nb", "tags": "11101001101000111110100100000011100101010110010010110101001111001000111022211212212212111122111211121212112121212212112221222121211121221212122111111111111111111111111111", "positions_angstrom": [[2.59, 5.795, 9.73], [3.569, 1.597, 11.692], [4.822, 0.375, 9.672], [3.048, 6.274, 8.257], [5.756, 5.664, 9.586], [3.704, 4.766, 5.792], [3.866, 1.414, 7.302], [3.654, 0.28, 10.755], [4.003, 9.58, 11.753], [5.513, 8.206, 5.177], [7.661, 6.583, 11.113], [8.765, 9.824, 6.11], [5.03, 0.634, 8.119], [2.208, 0.648, 5.353], [3.592, 8.305, 12.62], [8.033, 1.664, 12.461], [5.604, 7.108, 8.809], [8.343, 9.015, 10.292], [8.319, 1.449, 9.698], [8.962, 6.721, 6.301], [3.817, 6.962, 11.75], [8.94, 5.704, 7.581], [10.147, 10.12, 5.266], [2.86, 5.731, 11.318], [7.987, 1.631, 8.097], [7.657, 6.452, 5.33], [0.04, 3.918, 8.738], [5.44, 9.821, 7.228], [5.764, 9.775, 5.621], [8.961, 4.293, 8.377], [5.048, 7.014, 16.323], [7.206, 8.129, 10.973], [0.464, 1.349, 8.894], [3.611, 1.467, 5.702], [2.461, 5.691, 5.189], [7.042, 3.441, 16.234], [8.666, 0.412, 7.3], [8.998, 1.497, 11.155], [1.766, 6.825, 7.436], [1.083, 10.349, 8.888], [6.324, 6.992, 7.375], [8.071, 4.402, 9.69], [2.69, 2.954, 11.756], [6.371, 1.542, 8.169], [6.106, 6.777, 5.769], [9.882, 0.18, 11.527], [8.414, 3.063, 7.447], [5.112, 5.533, 5.366], [2.386, 10.47, 9.822], [1.471, 6.856, 5.827], [6.049, 8.229, 9.859], [0.281, 9.151, 9.596], [4.819, 0.511, 5.025], [3.546, 4.338, 11.776], [8.879, 8.308, 6.706], [6.661, 4.291, 11.831], [3.632, 4.993, 7.412], [3.628, 3.132, 5.38], [1.443, 5.875, 12.142], [10.072, 2.697, 11.047], [9.821, 9.209, 10.863], [6.883, 8.752, 12.41], [1.202, 9.896, 5.772], [1.726, 8.403, 5.292], [6.991, 5.216, 10.555], [1.096, 9.805, 7.376], [4.09, 7.516, 8.456], [7.354, 10.024, 5.293], [6.829, 6.236, 18.186], [1.995, 3.014, 10.286], [0.531, 2.749, 9.727], [10.402, 6.494, 5.559], [4.208, 9.964, 23.457], [9.465, 9.959, 23.469], [5.355, 1.211, 23.891], [3.167, 9.95, 19.78], [2.273, 2.505, 17.947], [0.429, 2.959, 22.073], [1.688, 2.953, 13.016], [5.68, 6.463, 22.072], [5.351, 4.714, 23.886], [0.902, 6.647, 18.149], [4.204, 6.46, 23.456], [8.211, 2.959, 21.886], [5.91, 1.318, 18.129], [1.546, 1.211, 22.355], [2.035, 10.239, 18.118], [0.228, 3.494, 14.237], [4.561, 1.584, 16.751], [5.594, 4.64, 18.568], [0.432, 9.961, 22.074], [8.206, 6.462, 21.886], [9.912, 10.437, 19.648], [6.855, 3.211, 14.408], [9.743, 2.645, 18.139], [1.541, 8.21, 22.351], [0.374, 9.116, 18.589], [2.874, 3.073, 19.66], [4.906, 10.417, 19.114], [2.915, 1.216, 23.83], [8.06, 9.834, 19.753], [0.108, 8.205, 23.884], [2.285, 6.413, 19.573], [5.351, 8.211, 23.888], [6.896, 5.994, 14.058], [9.171, 8.072, 19.04], [8.169, 1.211, 23.848], [2.711, 1.055, 16.686], [4.206, 2.96, 23.459], [2.257, 1.2, 20.281], [2.954, 6.457, 21.868], [9.312, 2.266, 15.09], [1.542, 4.709, 22.352], [2.96, 9.972, 21.869], [7.475, 9.858, 17.694], [5.686, 9.964, 22.078], [8.09, 6.5, 19.716], [1.13, 1.929, 15.684], [2.911, 4.712, 23.825], [9.463, 2.956, 23.469], [0.426, 6.458, 22.069], [6.83, 4.662, 20.24], [8.166, 8.212, 23.842], [6.796, 4.712, 22.368], [0.108, 4.708, 23.887], [9.841, 0.172, 17.05], [2.958, 2.959, 21.868], [7.114, 3.192, 18.083], [2.912, 8.213, 23.82], [4.831, 2.775, 19.194], [6.962, 6.288, 16.04], [8.815, 7.13, 16.477], [9.46, 6.457, 23.468], [7.27, 1.245, 19.979], [8.165, 4.71, 23.842], [8.215, 9.969, 21.886], [8.488, 3.196, 19.619], [0.112, 1.208, 23.889], [10.452, 6.979, 14.378], [6.8, 1.212, 22.372], [9.315, 4.942, 19.665], [5.685, 2.961, 22.078], [6.796, 8.212, 22.369], [6.97, 8.196, 20.331], [1.619, 8.377, 20.192], [5.705, 4.399, 16.503], [7.104, 1.757, 16.235], [0.541, 4.744, 15.732], [7.568, 1.29, 14.28], [10.087, 8.031, 11.903], [8.606, 10.263, 14.759], [3.742, 5.181, 18.986], [3.52, 9.707, 15.998], [9.228, 4.336, 13.27], [7.044, 8.374, 15.33], [0.105, 8.6, 16.593], [8.172, 4.587, 16.117], [6.146, 8.95, 13.955], [4.565, 8.24, 13.919], [0.766, 7.3, 12.915], [1.632, 4.637, 20.259], [10.109, 1.837, 16.666], [3.567, 7.991, 16.622], [8.68, 9.186, 16.348], [2.159, 7.014, 15.868], [7.498, 4.547, 13.36], [2.066, 8.45, 13.117], [3.448, 7.955, 18.532], [6.052, 0.21, 14.088], [0.305, 6.54, 16.253]]}, "run_times": ["melt and quench of 2 cells with the learned potential PET-MAD, 64 runs (170 atoms): 2,487 to 5,472 s each on 4 vCPUs (AMD EPYC, Intel Xeon).", "r²SCAN relaxation, 128 runs (170 atoms): 121 to 1,749 s each on 16 vCPUs (AMD EPYC, Intel Xeon).", "HSE06 single point, 4 runs (170 atoms): 461 to 986 s each on 16 vCPUs (AMD EPYC, Intel Xeon)."]}